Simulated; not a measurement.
{"formula": "TiVCo", "space_group": "Amm2", "property": "Bader charges", "method": {"name": "r²SCAN, with Bader's analysis of the density", "program": "our DFT code", "known_error": "In our tests on over 100 crystals, our DFT code's and VASP's mean charges of an element differed by 0.01 e in the median, and by about 0.3 e at most, in perchlorates, where our DFT code's match a calculation with all the electrons."}, "notes": ["Sites are numbered by element in the order of the structure's list, and are given only where an element's atoms differ by 0.05 e or more.", "A Bader charge is not an oxidation state: in a salt it's usually smaller, and in an alloy it also counts how the atoms share the space.", "Our own script averages the atoms' charges, and gives any maximum of the density on a bond between two like atoms of a non-metal or metalloid to those atoms.", "Electrons between the atoms, as in an electride, count as an atom's unless the density has a maximum there.", "The remaining notes are on the crystal's structure and ground state.", "r²SCAN puts the magnetic metals Cr, Fe and Co too low in energy beside many of their compounds, so one that has been made can seem unstable, most of all where that element is among its competing phases."], "structure": {"cell": {"a": 7.747, "b": 4.876, "c": 8.414}, "sites": [["Ti", "4c", 0.1946, 0, 0], ["Ti", "4c", 0.3228, 0, 0.3289], ["V", "4c", 0.2652, 0, 0.6618], ["V", "4d", 0, 0.2429, 0.2604], ["Co", "2a", 0, 0, 0.5034], ["Co", "2b", 0.5, 0, 0.8388], ["Co", "4e", 0.5, 0.24, 0.0785]], "relaxed_in": "r²SCAN", "starting_structure": "a guess, made by putting other elements into a known structure and scaling its cell"}, "values": {"mean_charges_e": {"Ti": 1.23, "V": 0.03, "Co": -1.26}, "charges_of_unlike_sites_e": {"V1": 0.25, "V2": -0.2, "Co1": -1.83, "Co2": -1.04, "Co3": -1.09}, "mean_basin_volumes_Å3": {"Ti": 10.8, "V": 13.4, "Co": 15.5}}, "ground_state": {"method": "r²SCAN", "program": "our DFT code", "energy_above_hull_meV_per_atom": 91, "magnetic_order": "none"}, "run_times": {"this_property": ["Our DFT code, r²SCAN single point with Bader charges (12 atoms, 600 k-points): 43 s on 16 vCPUs (Intel Xeon)."]}}